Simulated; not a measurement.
{"formula": "La2SbN", "space_group": "Pnma", "property": "relaxed structure and formation energy", "method": {"name": "r²SCAN+rVV10", "program": "dft"}, "notes": ["A learned potential took the relaxation's first steps, and DFT finished it. No distortion of lower symmetry was looked for, except any that an order of spins or orbitals brings, so the crystal may be unstable against one.", "The values with spin–orbit coupling rest on a further run, with no atom moved. All the others leave it out.", "The hull is built from a list of measured and predicted phases of these elements, in the same method. Most of those were relaxed by a learned potential and then loosely by DFT, which in a few left the potential's cell as it was.", "A label such as La1 counts that element's sites, in the structure's order.", "The formation energy is relative to double hcp La, rhombohedral Sb and N₂ molecules."], "caution": "Some of these results are doubtful; see the notes after them.", "structure": {"cell": {"a": 7.602, "b": 4.402, "c": 13.118}, "sites": [["La", "4c", 0.0946, 0.25, 0.2372], ["La", "4c", 0.1808, 0.25, 0.9614], ["Sb", "4c", 0.126, 0.25, 0.6384], ["N", "4c", 0.4468, 0.25, 0.4099]], "relaxed_in": "r²SCAN+rVV10", "before_relaxation": {"source": "a calculated one from the Alexandria database", "space_group": "Pnma", "cell": {"a": 7.681, "b": 4.529, "c": 12.582}, "sites": [["La", "4c", 0.0914, 0.25, 0.2465], ["La", "4c", 0.1715, 0.25, 0.9576], ["Sb", "4c", 0.1376, 0.25, 0.6399], ["N", "4c", 0.4485, 0.25, 0.4085]]}}, "values": {"formation_energy_eV_per_atom": -1.555, "energy_above_hull_meV_per_atom": 53, "cohesive_energy_eV_per_atom": 5.57, "band_gap_eV": 0.43, "gap_is_direct": true, "least_direct_gap_eV": 0.43, "density_g_per_cm3": 6.26, "volume_Å3_per_atom": 27.43, "magnetic_order": "none", "formation_energy_with_spin_orbit_eV_per_atom": -1.558, "band_gap_with_spin_orbit_eV": 0.37, "least_direct_gap_with_spin_orbit_eV": 0.37, "dimensions_of_bonding": 3, "is_polar": false, "nearest_neighbours_Å": {"La–N": 2.23, "La–Sb": 3.21}, "neighbours": {"La1": "1 N at 2.23 Å, 4 Sb (2 at 3.21 and 2 at 3.32 Å) and 7 La at 3.68 to 4.05 Å", "La2": "3 N (1 at 2.45 and 2 at 2.50 Å), 3 Sb (2 at 3.52 and 1 at 3.63 Å) and 7 La at 3.66 to 4.05 Å [1 more Sb at 4.26 Å]", "Sb": "7 La at 3.21 to 3.63 Å [1 more La at 4.26 Å]", "N": "4 La (1 at 2.23, 1 at 2.45 and 2 at 2.50 Å)"}, "lowest_mixture_of_other_formulas": [{"formula": "La3SbN2", "space_group": "Pmmn", "share_of_atoms": 0.75, "formation_energy_eV_per_atom": -1.586, "structure_is_from": "Alexandria"}, {"formula": "LaSb", "space_group": "Fm-3m", "share_of_atoms": 0.25, "formation_energy_eV_per_atom": -1.52, "structure_is_from": "the Materials Project"}], "energy_above_that_mixture_meV_per_atom": 14}, "notes_on_the_results": {"notes": ["With a gap as narrow as this crystal's, r²SCAN+rVV10 can put the wrong valley lowest, as it does in Ge.", "Through its 1 N, La1 shares corners with 3 La (La–N–La 103 to 115°). Through its 3 N, La2 shares edges with 2 La, and corners with 5 La (La–N–La 103 to 124°). That count leaves out Sb.", "The crystal lies 53 meV per atom above another structure of this formula, one built by analogy with a form of La₂BiN, in space group P4/nmm. That structure has a formation energy of −1.608 eV per atom and 26.8 Å³ per atom, and is listed with 8 atoms in its primitive cell. On its own mesh of k-points, that structure's gap is zero in r²SCAN+rVV10.", "No moments survive from a start with parallel spins.", "The band gap is direct, at Γ.", "In r²SCAN+rVV10, a gap as narrow as this crystal's is often half the real one, or less."], "on_the_method": {"known_error": "On compounds with a large volume per atom in our tests, it missed measured formation enthalpies by 0.06 eV per atom and volumes by 1.7% on average. Its competing phases and elements may have used any of our builds. Put on one zero, their energies agreed within 0.13 meV per atom in nine of ten, but about one magnetic run in fifty ended in another state."}}, "run_times": {"relaxation_and_ground_state": ["The learned potential PET-MAD, first guess at the structure, which DFT may not use (16 atoms): 14 s on 4 vCPUs (AMD EPYC).", "r²SCAN+rVV10 single point, 2 runs (16 atoms, 24 k-points): 11 s and 28 s (spin-polarised) on 4 vCPUs (AMD EPYC).", "r²SCAN+rVV10 single point, 2 runs (16 atoms): 13 s (96 k-points) and 13 s (135 k-points) on 16 vCPUs (AMD EPYC).", "r²SCAN+rVV10 relaxation (16 atoms, 48 k-points, 6 steps): 16 s on 16 vCPUs (AMD EPYC).", "r²SCAN+rVV10 single point with band energies (16 atoms, 60 k-points, bands at 90 k-points): 25 s on 16 vCPUs (AMD EPYC).", "r²SCAN+rVV10 single point with band energies (16 atoms, 60 k-points, bands at 4 k-points): 23 s on 4 vCPUs (AMD EPYC).", "r²SCAN+rVV10+SOC single point with band energies (16 atoms, 24 k-points, bands at 10 k-points): 24 s on 16 vCPUs (AMD EPYC).", "Together these used 29 vCPU-minutes."]}}